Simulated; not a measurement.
{"formula": "SiO2", "space_group": "Cmc2_1", "property": "large polarons", "method": {"name": "r²SCAN, by Fröhlich's model and Feynman's solution of it, from the band masses, the Born charges and the vibrations at Γ", "program": "dft", "known_error": "In our tests on six simple semiconductors and halides, the electrons' coupling lay within 20% of the value that follows from measurements in five (listed by Devreese, arXiv:cond-mat/0004497) and was half of it in CuCl (whose measured phonon we took from memory), and holes, edges of d or f bands and compounds of Pb, Bi or Po weren't tested."}, "notes": ["Masses are in electron masses, at the polar phonons' energy from each band edge, and α is the Fröhlich coupling. The model leaves out short-range forces, which can trap a carrier whatever its α.", "Here k is in the reciprocal vectors of the cell that is given.", "The remaining notes are on the crystal's structure and ground state.", "The gap in r²SCAN is typically 20 to 30% too narrow, by our tests."], "caution": "Some of these results are doubtful; see the notes after them.", "structure": {"cell": {"a": 14.031, "b": 17.374, "c": 5.054}, "sites": [["Si", "4a", 0, 0.1218, 0], ["Si", "4a", 0, 0.2262, 0.5], ["Si", "8b", 0.2043, 0.0487, 0.0664], ["Si", "8b", 0.2061, 0.2887, 0.5673], ["O", "4a", 0, 0.1535, 0.6996], ["O", "4a", 0, 0.1945, 0.1996], ["O", "8b", 0.0925, 0.279, 0.5477], ["O", "8b", 0.0924, 0.0692, 0.0478], ["O", "8b", 0.2288, 0.0193, 0.3607], ["O", "8b", 0.2322, 0.3767, 0.4992], ["O", "8b", 0.2414, 0.2688, 0.8633]], "relaxed_in": "r²SCAN", "starting_structure": "a calculated one from the Materials Project"}, "values": {"electron_frohlich_coupling": 1.99, "electron_polaron_binding_meV": 204, "electron_polaron_mass_m_e": 0.91, "hole_frohlich_coupling": 7.52, "hole_polaron_binding_meV": null, "hole_polaron_mass_m_e": null, "mean_longitudinal_polar_phonon_meV": 100}, "ground_state": {"method": "r²SCAN", "program": "dft", "energy_above_hull_meV_per_atom": 13, "magnetic_order": "none"}, "notes_on_the_results": {"notes": ["ε∞ is 1.98 and ε₀ is 3.40, and 1/ε∞ − 1/ε₀, as a mean over directions, is 0.212. The longitudinal polar modes that screen most lie between 60 and 156 meV.", "Electrons, at Γ: the conductivity mass is 0.62, and α uses ⟨√m⟩² = 0.61. Summed over the polar modes, α is 1.99, and with a mean phonon of 100 meV the length √(ħ/2mω) is 7.9 Å. The polaron is bound by 204 meV, and its mass is 0.91.", "Holes, at a point near k = (0, 0.44, 0): the conductivity mass is 11, and α uses ⟨√m⟩² = 8.8. Summed over the polar modes, α is 7.52, and with a mean phonon of 100 meV the length √(ħ/2mω) is 2.1 Å. The polaron is bound by 894 meV, and its mass is 290. With the band's anisotropy, the coupling adds to the polaron's mass, to first order, as α = 8.53 would in a round band. By direction and band, the masses run from about 5.0 to 25 or more, so one mass stands for them only roughly. The polaron's binding and mass count as no value, since so strongly coupled a carrier may well trap itself and hop, which a large polaron's model doesn't describe.", "Each band within 0.12 eV of an edge is calculated out to 0.4 Å⁻¹ from it, and interpolated smoothly between the calculated directions. The conductivity mass is from the carriers' mean squared speed in those bands, by Boltzmann's weights. Their kT is set to two fifths of the phonons' energy, so that a parabolic band's current would be carried at that energy.", "For the coupling and the range of masses, a band is taken as a parabola in each direction, which understates α and the polaron's mass where it flattens further out. Where it doesn't reach the phonons' energy, the parabola is fitted where it comes nearest to that, and is rough. In the coupling, a split-off band counts by its Boltzmann factor at 300 K, or is left out if it's over 0.04 eV away and flat in some direction. A polaron's mass is the conductivity mass times the factor that Feynman's whole solution gives for the ellipsoid that best fits its band.", "The lowest vibration at Γ, at 2 cm⁻¹, is too near zero to tell whether the crystal would distort.", "The stiffness against its softest strain is too small, or too uncertain, to tell whether the structure is mechanically stable.", "The remaining notes are on the crystal's structure and ground state.", "The crystal lies 13 meV per atom above another structure of this formula, a measured one (COD 9005017) in space group P3_221."]}, "run_times": {"this_property": ["r²SCAN DFPT Γ-point phonons, permittivity and Born charges with their ground state (36 atoms, 16 k-points, further k-points of its own for the field's response): 57 s on 16 vCPUs (AMD EPYC).", "r²SCAN single point with band energies, 4 runs (36 atoms, 16 k-points): from 11 s (bands at 7 k-points) to 53 s (bands at 99 k-points) on 16 vCPUs (AMD EPYC), summing to 1.7 min.", "r²SCAN single point with band energies, 2 runs (36 atoms, 16 k-points): 22 s (bands at 1 k-point) and 25 s (bands at 5 k-points) on 4 vCPUs.", "Together these used 46 vCPU-minutes."]}}